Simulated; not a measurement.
{"formula": "Cs2U3OsO12", "space_group": "R-3m", "property": "orbital make-up of the electronic states", "method": {"name": "r²SCAN, with Löwdin's projections of the states", "program": "our DFT code", "known_error": "In our tests on 61 crystals, our DFT code and VASP agreed within 0.05 eV on a centre and 1 point on a share nine times in ten, but another choice of orbitals often changes a share by 10 to 60% of itself, and typically moves a centre by 0.1 eV, or by 0.3 for an early metal's d and 0.7 for a metal's p."}, "notes": ["Our DFT code projects the states on free atoms' orbitals, made orthogonal by Löwdin's method, and our own script averages over energy, so counts and shares are approximate.", "A shell's centre is the mean energy of the middle 80% of its filled states, over all its element's atoms, and its marks are the means around their 10% and 90% points. Its count includes its share of the bonds, so a formally empty shell has one too.", "What a shell has below the lowest energy that is counted, as in the 2s bands of N, O and F, is left out, so its count can be short.", "Energies are from the Fermi level, and states are counted down to −12 eV, or −17 for Cs 5p. A shell may have gaps between its marks, so its centre is a mean and needn't be a level. Weight in a distant band can pull a mark far out, and the centre too.", "In reality the 5f states of U are much changed by spin–orbit coupling and by correlation, which are left out, so their figures are only a rough guide.", "Densities of states are of both spins, and are converged to about 5%, except beside narrow peaks and in dips. Those at the Fermi level are averaged over about 0.1 eV, so beside a steep edge they take in its tail.", "The empty d shell of Cs isn't projected on, though those of Ca, Sr and Ba are. So the other atoms' figures take in part of that weight, and can read up to about a fifth higher than they would beside one of those three.", "Most metals' empty p shells aren't projected on, so their neighbours' counts and shares take in part of that weight.", "The d shell of U is wide enough to take in part of the neighbours' states, so its weight in the filled states and at the Fermi level can be too high.", "These states are calculated without spin–orbit coupling, which would split Cs 5p and Os 5d.", "The remaining notes are on the crystal's structure and ground state.", "A partly filled 5f shell has several states in r²SCAN, and a calculation can end in one that is up to 0.1 eV per atom above the lowest, with another gap and another ranking of the magnetic orders.", "The ground state's moments on uranium are the spins alone, without the orbital moments that spin–orbit coupling brings. The real moments on uranium, and their order, may be quite different, or they may vanish.", "Without a U, r²SCAN can turn an insulating oxide or halide with moments into a metal.", "The magnetic orders were compared without spin–orbit coupling, which is strong on Os, and can change which is lowest.", "r²SCAN can give a metal moments that are too large, or that the real one lacks, and can choose the wrong order."], "caution": "The crystal's structure or ground state is in some doubt; see the notes after the results.", "values": {"filled_shells": {"Cs 5p": {"electrons_per_atom": 5.9, "centre_eV": -8.48, "lower_mark_eV": -8.6, "upper_mark_eV": -8.3}, "U 6d": {"electrons_per_atom": 1.6, "centre_eV": -4.91, "lower_mark_eV": -6.8, "upper_mark_eV": -3.3}, "U 5f": {"electrons_per_atom": 2.5, "centre_eV": -3.21, "lower_mark_eV": -4.9, "upper_mark_eV": -0.3}, "Os 5d": {"electrons_per_atom": 5.1, "centre_eV": -5.07, "lower_mark_eV": -7.3, "upper_mark_eV": -0.9}, "O 2p": {"electrons_per_atom": 4.6, "centre_eV": -3.93, "lower_mark_eV": -6.2, "upper_mark_eV": -2.3}}, "states_at_the_fermi_level_per_eV_per_atom": 0.51, "mean_states_per_eV_per_atom_in_ranges_from_the_fermi_level": {"−1.5 to 0 eV": 0.15, "−0.3 to 0 eV": 0.19, "0 to 0.3 eV": 0.18, "0 to 1.5 eV": 0.69}, "shares_at_the_fermi_level_percent": {"U 5f": 99}, "states_at_the_fermi_level_per_eV_per_atom_of_its_element": {"U 6d": 0.002, "U 5f": 3.06, "Os 5d": 0.016, "O 2p": 0.002}}, "structure": {"cell": {"a": 7.861, "c": 18.331}, "sites": [["Cs", "6c", 0, 0, 0.3716], ["U", "9d", 0.5, 0, 0.5], ["Os", "3a", 0, 0, 0], ["O", "18h", 0.1174, 0.8826, 0.9403], ["O", "18h", 0.1273, 0.8727, 0.1939]], "relaxed_in": "r²SCAN", "starting_structure": "a calculated one from the Alexandria database"}, "ground_state": {"method": "r²SCAN", "program": "our DFT code", "energy_above_hull_meV_per_atom": 20, "magnetic_order": "antiferromagnetic", "kind_of_order_is_decided_in_this_method": false}, "notes_on_the_results": {"notes": ["Within 1.5 eV of the Fermi level the density of states, per eV and atom and averaged over about 0.1 eV, is highest (1.66) at the upper end of that range. Unaveraged, it is under 0.002, as in a gap or a very light band, from about −1.88 to −1.07 eV.", "The remaining notes are on the crystal's structure and ground state.", "The magnetic order is undecided, since the lowest states are too close to rank with confidence.", "In its magnetic order, a distortion strains the crystal by up to 0.3% and shifts atoms by up to 0.03 Å, which is averaged out in the structure that is given.", "The ground state's Fermi level lies less than 0.1 eV above a gap of about 0.6 eV, with 2 electrons between them for every 36 atoms, and less than 0.1 eV below a gap of about 0.3 eV, with 2 holes between them for every 36 atoms. r²SCAN puts the filled 5f levels of uranium too high and the empty ones too low, which can close a gap."]}, "run_times": {"this_property": ["Our DFT code, r²SCAN single point with density of states (36 atoms, 6×6×6 k-mesh, 11×11×11 k-mesh for the density of states, spin-polarised): 21 min on 16 vCPUs (Intel Xeon)."]}}